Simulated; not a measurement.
{"reaction": "TeMe(NEtMe) → TeMe + NEtMe", "what": "Loss of NEtMe from (ethylmethylamido)(methyl)tellurium as a radical, in the gas", "ligands": {"Me": "methyl", "NEtMe": "ethylmethylamido"}, "about": "Each species is calculated as one uncharged molecule in vacuum, in its lowest form found, whatever its form in a real solid, liquid or vapour. Molecules are chosen to fill series, and some have never been made.", "series": ["Loss of NEtMe from MMe(NEtMe) as a radical, in the gas", "Loss of X from TeMeX as a radical, in the gas", "Loss of NEtMe from Te(NEtMe)Z as a radical, in the gas"], "method": {"program": "The DFT code, in Gaussian basis sets, with all electrons and scalar relativity (X2C).", "structures": "Shapes, conformers and spins were searched with the learned potential OrbMol-v2. The lowest few of each spin were then relaxed in PBE0-D3(BJ), which also gave the harmonic vibrations. That used x2c-TZVPPall on C and H, and the energies' basis on other atoms.", "energies": "Single points on those structures, each with a search for lower electronic states, in x2c-TZVPPall (quadruple zeta from K on) with added diffuse functions, and with no counterpoise correction. Open shells are unrestricted, and so is a singlet where that lowers it. Each species has the spin that is lowest in ωB97M-V, which is the main method. ωB97M(2) is a double hybrid.", "CCSD(T)": "On restricted Hartree–Fock orbitals, in x2c-TZVPPall, plus MP2's change on going to x2c-QZVPPall with added diffuse functions. Hf to Hg instead have cc-pwCVTZ-PP and cc-pwCVQZ-PP, with core potentials. The valence is correlated, with any shells just under it, and the rest is frozen. It isn't extrapolated to a complete basis.", "thermal_terms": "An ideal gas at 1 bar, of rigid rotors with PBE0-D3(BJ)'s unscaled harmonic vibrations. The entropy of modes under about 100 cm⁻¹ is damped by Grimme's formula. Only one conformer counts, so entropies and free energies of floppy molecules are rough. All the methods share these terms, and the spin–orbit shift.", "charges_and_bond_orders": "Intrinsic charges and spin populations come from the DFT code's own form of intrinsic atomic orbitals, and bond orders are Wiberg–Mayer indices in similar orbitals.", "spin_orbit_coupling": "Its shift is that of self-consistent two-component PBE0, in a triple-zeta basis with spin–orbit core potentials on heavy atoms. A light degenerate radical has its first-order lowering instead, and a free F, Cl or Br atom has its hydride's shift plus that lowering (an atom's from the DFT code's built-in PBE atom)."}, "check_against_measurements": "This reaction counts as unchecked, as the check had too few cases like it. On 36 measured main-group bond enthalpies (nearly all to H, halogens or alkyls, and none of them to Ga or In), ωB97M-V is off by a mean of 10 kJ/mol (3.1%), and passes the marks that were set beforehand.", "check_of_the_search": "Of 139 random reactions that were searched again, with 2.5 times the effort and other random starts, 0 of 263 species and 2 of 32 saddles came out over 4 kJ/mol lower. The largest fall in a barrier was 41 kJ/mol (13%). The reaction enthalpies moved by a mean of 0.1 kJ/mol (0.04%). That leaves out 1 whose repeat hadn't ended.", "doubts": ["TeMe has a degenerate ground state, whose spin–orbit lowering (about 22 kJ/mol to first order) is treated only roughly, and may be missed in part or wholly. Every method shares that error."], "products_less_reactants": {"enthalpy_at_298_K_kJ_per_mol": {"ωB97M-V": 163.1, "PBE0-D3(BJ)": 160.3, "r²SCAN-D4": 145.8, "ωB97M(2)": 177.5, "CCSD(T)": 175.1}, "agreement": "The 5 values agree on its sign. They span 32 kJ/mol, or 19% of ωB97M-V's.", "its_parts_kJ_per_mol": {"ωB97M-V electronic energy": 199.8, "spin–orbit shift": -23.1, "PBE0-D3(BJ) zero-point energy": -16.0, "heating to 298 K": 2.4}, "PBE0-D3(BJ)_entropy_at_298_K_J_per_mol_K": 174, "ωB97M-V_Gibbs_energy_at_1_bar_kJ_per_mol": {"298 K": 111, "500 K": 75, "700 K": 40}, "D3(BJ)_dispersion's_part_of_PBE0's_value_kJ_per_mol": 16.3}, "the_broken_bond_in_PBE0-D3(BJ)": {"ligand": "NEtMe", "distances_Å": {"Te–N": 2.025}, "bond_order": 0.9, "relaxed_force_constant_N_per_m": 240, "ligand's_intrinsic_charge_e": -0.27, "ligand's_Bader_charge_e": -0.43, "electronic_energy_to_part_the_unrelaxed_fragments_kJ_per_mol": 202, "their_relaxation_afterwards_kJ_per_mol": {"the rest": 0, "the ligand": -6}}, "ceilings_on_the_rate": {"method": "A rough ceiling, as no path was searched: the equilibrium constant, times the rate at which the two products would rejoin if every collision of hard spheres 5 Å across did so, and at most kT/h. A barrier to rejoining, a change of spin or the need to line up makes the real rate lower, perhaps by powers of ten. It's the forward rate alone, in the high-pressure limit, so a small molecule at a reactor's pressure can be far slower, and a surface far faster. The rates aren't checked against measurements, and an error of 10 kJ/mol changes one 8-fold at 300 °C. The methods share their entropies, whose error can be tenfold too, and isn't in the spread.", "200 °C": {"log10_of_the_rate_per_s": {"ωB97M-V": 0.9, "PBE0-D3(BJ)": 1.2, "r²SCAN-D4": 2.8, "ωB97M(2)": -0.7, "CCSD(T)": -0.4}, "spread_across_methods_in_powers_of_ten": 3.5, "in_ωB97M-V": {"set_by": "the products' parting", "ΔH_kJ_per_mol": 162, "log10_of_the_prefactor_of_exp(−ΔH/RT)_per_s": 18.8}}, "300 °C": {"log10_of_the_rate_per_s": {"ωB97M-V": 4.0, "PBE0-D3(BJ)": 4.3, "r²SCAN-D4": 5.6, "ωB97M(2)": 2.7, "CCSD(T)": 2.9}, "spread_across_methods_in_powers_of_ten": 2.9, "in_ωB97M-V": {"set_by": "the products' parting", "ΔH_kJ_per_mol": 161, "log10_of_the_prefactor_of_exp(−ΔH/RT)_per_s": 18.7}}, "400 °C": {"log10_of_the_rate_per_s": {"ωB97M-V": 6.2, "PBE0-D3(BJ)": 6.4, "r²SCAN-D4": 7.5, "ωB97M(2)": 5.1, "CCSD(T)": 5.3}, "spread_across_methods_in_powers_of_ten": 2.5, "in_ωB97M-V": {"set_by": "the products' parting", "ΔH_kJ_per_mol": 160, "log10_of_the_prefactor_of_exp(−ΔH/RT)_per_s": 18.6}}}, "species": [{"species": "TeMe(NEtMe)", "name": "(ethylmethylamido)(methyl)tellurium", "formula": "C4H11NTe", "spin": "singlet", "starts_relaxed": {"by the learned potential": 32, "by DFT, until clearly higher": 3}, "in_PBE0-D3(BJ)": {"bonds_to_the_centre": [{"ligand": "Me", "count": 1, "distances_Å": {"Te–C": 2.145}, "bond_order": 0.95, "relaxed_force_constant_N_per_m": 207, "ligand's_intrinsic_charge_e": -0.17}, {"ligand": "NEtMe", "count": 1, "distances_Å": {"Te–N": 2.025}, "bond_order": 0.9, "relaxed_force_constant_N_per_m": 240, "ligand's_intrinsic_charge_e": -0.27}], "angles_degrees": {"C–Te–N": [99]}, "centre's_charge_e": {"intrinsic": 0.44, "Bader": 0.67}, "dipole_moment_D": 1.52, "highest_filled_level_eV": -5.81, "orbital_gap_eV": 5.14, "zero_point_energy_kJ_per_mol": 384.8, "entropy_at_298_K_J_per_mol_K": 403, "strongest_harmonic_infrared_bands_[cm⁻¹,km/mol]": [[2948, 52], [2966, 78], [3030, 30], [3049, 66], [3130, 53]], "atoms_Å": "Te 0.000 0.000 0.000; C 0.984 0.869 1.697; H 1.634 0.141 2.175; H 1.586 1.691 1.310; H 0.253 1.259 2.401; C -3.195 -0.302 1.161; C -2.084 -1.069 1.842; N -1.018 -1.478 0.939; C -0.163 -2.481 1.541; H -3.613 -0.886 0.339; H -3.991 -0.083 1.874; H -2.833 0.643 0.754; H -1.698 -0.496 2.701; H -2.497 -1.995 2.262; H 0.595 -2.803 0.827; H 0.349 -2.135 2.453; H -0.770 -3.350 1.817"}}, {"species": "TeMe", "name": "methyltellurium", "formula": "CH3Te", "spin": "doublet", "⟨S²⟩_in_ωB97M-V": 0.753, "starts_relaxed": {"by the learned potential": 16, "by DFT, until clearly higher": 3}, "in_PBE0-D3(BJ)": {"bonds_to_the_centre": [{"ligand": "Me", "count": 1, "distances_Å": {"Te–C": 2.135}, "bond_order": 1.03, "relaxed_force_constant_N_per_m": 219, "ligand's_intrinsic_charge_e": -0.12}], "centre's_charge_e": {"intrinsic": 0.12, "Bader": 0.19}, "centre's_intrinsic_spin_population": 1.0, "dipole_moment_D": 1.29, "highest_filled_level_eV": -5.91, "orbital_gap_eV": 2.19, "zero_point_energy_kJ_per_mol": 91.1, "entropy_at_298_K_J_per_mol_K": 263, "strongest_harmonic_infrared_bands_[cm⁻¹,km/mol]": [[441, 16], [544, 4], [1250, 7], [1456, 10], [3070, 5]], "atoms_Å": "Te 0.000 0.000 0.000; C -0.967 1.304 1.387; H -1.546 2.053 0.854; H -0.231 1.764 2.041; H -1.639 0.683 1.980"}}, {"species": "NEtMe", "name": "ethylmethylaminyl radical", "formula": "C3H8N", "smiles": "CC[N]C", "spin": "doublet", "⟨S²⟩_in_ωB97M-V": 0.754}], "run_times": ["search over shapes, conformers and spins, with the learned potential OrbMol-v2, 3 runs (5 to 17 atoms): 19 to 93 s each on 4 vCPUs (AMD EPYC, Intel Xeon).", "PBE0-D3(BJ) relaxations and vibrations, in the DFT code (17 atoms): 228 s on 8 vCPUs (AMD EPYC).", "single points in four functionals, with PBE0's charges and bond orders, in the DFT code (17 atoms): 123 s on 8 vCPUs (AMD EPYC).", "PBE0-D3(BJ) relaxations and vibrations, in the DFT code, 2 runs (5 to 12 atoms): 32 to 118 s each on 4 vCPUs (AMD EPYC).", "single points in four functionals, with PBE0's charges and bond orders, in the DFT code, 2 runs (5 to 12 atoms): 47 s each on 4 vCPUs (AMD EPYC).", "PBE0 single points without and with spin–orbit coupling, in the DFT code, 3 runs (5 to 17 atoms): 14 to 33 s each on 4 vCPUs (AMD EPYC).", "CCSD(T) in a triple-zeta basis, and MP2 in a quadruple-zeta one, in the DFT code (17 atoms): 144 s on 16 vCPUs (AMD EPYC).", "CCSD(T) in a triple-zeta basis, and MP2 in a quadruple-zeta one, in the DFT code, 2 runs (5 to 12 atoms): 40 to 94 s each on 8 vCPUs (AMD EPYC).", "PBE0-D3(BJ) single points of the two unrelaxed fragments, in the DFT code (5 atoms): 13 s on 4 vCPUs (AMD EPYC)."]}